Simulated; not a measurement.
{"formula": "Sc4GeP2", "space_group": "Cmcm", "property": "Bader charges", "method": {"name": "r²SCAN, with Bader's analysis of the density", "program": "our DFT code", "known_error": "In our tests on over 100 crystals, our DFT code's and VASP's mean charges of an element differed by 0.01 e in the median, and by about 0.3 e at most, in perchlorates, where our DFT code's match a calculation with all the electrons."}, "notes": ["Sites are numbered by element in the order of the structure's list, and are given only where an element's atoms differ by 0.05 e or more.", "A Bader charge is not an oxidation state: in a salt it's usually smaller, and in an alloy it also counts how the atoms share the space.", "Our own script averages the atoms' charges, and gives any maximum of the density on a bond between two like atoms of a non-metal or metalloid to those atoms.", "Electrons between the atoms, as in an electride, count as an atom's unless the density has a maximum there."], "caution": "The crystal's structure or ground state is in some doubt; see the notes after the results.", "structure": {"cell": {"a": 3.789, "b": 12.19, "c": 12.37}, "sites": [["Sc", "4a", 0, 0, 0], ["Sc", "4c", 0, 0.4549, 0.25], ["Sc", "8f", 0, 0.2701, 0.6218], ["Ge", "4c", 0, 0.1125, 0.25], ["P", "8f", 0, 0.3655, 0.0625]], "relaxed_in": "r²SCAN", "starting_structure": "a calculated one from the Alexandria database"}, "values": {"mean_charges_e": {"Sc": 1.53, "Ge": -2.12, "P": -2.0}, "charges_of_unlike_sites_e": {"Sc1": 1.64, "Sc2": 1.53, "Sc3": 1.48}, "mean_basin_volumes_Å3": {"Sc": 12.6, "Ge": 34.8, "P": 28.9}}, "ground_state": {"method": "r²SCAN", "program": "our DFT code", "energy_above_hull_meV_per_atom": 61, "magnetic_order": "antiferromagnetic"}, "notes_on_the_results": {"notes": ["The remaining notes are on the crystal's structure and ground state.", "Only some starts reach its moments, and DFT often gives such a metal moments that the real one lacks, so this one's may not be real."]}, "run_times": {"this_property": ["Our DFT code, r²SCAN single point with Bader charges (28 atoms, 162 k-points, spin-polarised): 1.8 min on 16 vCPUs (AMD EPYC)."]}}